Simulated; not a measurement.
{"formula": "Zn3Te2Se", "space_group": "Cc", "property": "point defect", "of": {"defect": "Ni on Zn's site", "site": ["Zn", "4a", 0.0044, 0.2396, 0.5187]}, "method": {"name": "r²SCAN+rVV10 supercell at one k-point, searched from several starting structures in PBEsol, corrected for its size, and set against HSE06's band edges", "program": "VASP 6.6.1, with our DFT code for the band edges and the permittivity, and pydefect 0.10.1 for the correction", "known_error": "Twenty-nine levels of Ti to Cu, nearly all in tetrahedral semiconductors, were 0.2 eV from measured ones on average, but both in gaps of over 3.5 eV were 0.8 too high; formation energies were 0.5 eV off for Schottky and Frenkel pairs, nearly all in halides, and a like calculation of neutral oxygen vacancies was 0.8 eV off."}, "notes": ["Charges from +2 to −2 were calculated, in a supercell of 48 atoms whose images lie 11.1 Å apart. There, at one mean-value k-point, away from Γ, VASP relaxed 25 defect structures with PBEsol, and then, with r²SCAN+rVV10, the best at each charge that the defect held. A relaxation stops, often at its first step in the second functional, once it is predicted to gain under 4 meV more in the first or 8 meV in the second, and that gain is counted. One that runs out of steps may have up to 50 meV left. The size correction (after Kumagai and Oba) uses a static permittivity of 10.1 to 10.2 by axis. Of three sites it is on the one that is lowest at a charge of 0, by 0.08 and 0.21 eV in PBEsol. Its other charges were started only there, and on another site its levels may differ.", "Where Ni has a partly filled d or f shell, its levels are less sure, since r²SCAN misplaces such a shell.", "The remaining notes are on the crystal's structure and ground state.", "The gap in r²SCAN+rVV10 is typically 20 to 30% too narrow, by our tests.", "With spin–orbit coupling a gap in r²SCAN+rVV10 is usually too narrow, so it needn't be nearer the real one than the gap without."], "caution": "Some of these results are doubtful; see the notes after them.", "values": {"host_band_gap_eV": 2.23, "stable_charges": [1, 0, -1], "transition_levels": [{"charges": "+1/0", "above_valence_band_eV": 0.02, "below_conduction_band_eV": 2.21}, {"charges": "0/-1", "above_valence_band_eV": 1.33, "below_conduction_band_eV": 0.9}], "formation_energy_with_fermi_level_at_valence_band_top_eV": {"+2": 1.42, "+1": 0.58, "0": 0.6, "-1": 1.93, "-2": 4.29}, "formation_energy_with_fermi_level_in_mid_gap_eV": 0.6, "growth_for_these_energies": {"favours_the_defect": "most", "chemical_potentials_from_elements_at_0_K_eV": {"Ni": -0.01, "Zn": -0.66}, "in_equilibrium_with": ["the phases into which the crystal would decompose, in its place", "solid ZnTe from the Materials Project", "solid NiTe (structure by analogy)"]}, "unpaired_electrons": {"+1": 3, "0": 2, "-1": 1}, "capture_of_a_carrier": {"charge_before": -1, "captures": "hole", "zero_phonon_line_eV": 1.33, "relaxation_energy_eV": 0.14, "mean_phonon_energy_meV": null, "huang_rhys_factor": null, "classical_barrier_to_nonradiative_capture_eV": null, "emission_peak_if_radiative_eV": 1.19, "emission_width_at_300_K_eV": 0.2}}, "structure": {"cell": {"a": 7.269, "b": 12.589, "c": 7.265, "beta": 109.43}, "sites": [["Zn", "4a", 0, 0.0751, 0], ["Zn", "4a", 0.0044, 0.2396, 0.5187], ["Zn", "4a", 0.0268, 0.4165, 0.0199], ["Te", "4a", 0.3847, 0.0846, 0.1374], ["Te", "4a", 0.3854, 0.253, 0.6371], ["Se", "4a", 0.3853, 0.42, 0.1382]], "relaxed_in": "r²SCAN+rVV10", "starting_structure": "a calculated one from the Alexandria database"}, "ground_state": {"method": "r²SCAN+rVV10", "program": "our DFT code", "energy_above_hull_meV_per_atom": 13, "magnetic_order": "none"}, "notes_on_the_results": {"notes": ["Aligned by the mean electrostatic potential, HSE06's valence-band top lies 0.27 eV below r²SCAN+rVV10's, and its conduction-band bottom 0.24 eV above r²SCAN+rVV10's, whose gap is 1.72 eV with the supercell's settings. These values leave out spin–orbit coupling, which narrows the ground state's gap by 0.21 eV. Unless it is said below, a deep level stays put while those edges move, so its depth changes by that edge's shift.", "At a charge of 0, with two unpaired electrons and 75% of the atoms' spin on one Ni, it has 1 Se at 2.38 Å and 3 Te at 2.55 to 2.58 Å, where Zn had 1 Se at 2.46 Å and 3 Te at 2.62 Å. At a charge of −1, with one unpaired electron and 88% of the atoms' spin on one Ni, it has 1 Se at 2.36 Å and 3 Te at 2.53 to 2.56 Å, where Zn had 1 Se at 2.46 Å and 3 Te at 2.62 Å. At a charge of +1, with three unpaired electrons and 56% of the atoms' spin on one Ni, it has 1 Se at 2.38 Å and 3 Te at 2.55 Å, where Zn had 1 Se at 2.46 Å and 3 Te at 2.62 Å.", "These energies put the crystal 13 meV per atom above its competing phases of other formulas, which is within the functional's error, so it is taken as level with them, which narrows the chemical potentials' range or fixes them.", "At a charge of −1 the defect can capture a hole from the valence-band top, which frees 1.33 eV. The atoms then move, by 2.3 amu^½ Å in mass-weighted distance, and give 0.14 eV to phonons, so the emission peaks at 1.19 eV. Of that relaxation, 0.06 eV is the correction for the cell's size, mostly for the ions' polarisation beyond it. The motion and its forces are only those within the cell. They relax too little within the cell for the phonons' energy to be told from noise, but by a classical estimate the band is 0.20 eV wide at half its height at 300 K. As it came, that energy is 19 meV, for a Huang–Rhys factor of 7.6, which is only for information. The two states' parabolas cross 2.5 eV up, which is the classical barrier to capture without light. Any error in HSE06's gap passes into these energies. This isn't the light of a transition within Ni's own d or f shells, which wasn't calculated. With so little relaxation the barrier can't be told from noise either. In our tests in GaN, this method's emission peaks were 0.15 to 0.9 eV too low.", "With the Fermi level less than 0.30 eV below the conduction-band bottom its energy is below zero, so it would form until it had pushed the Fermi level back.", "At a charge of +2, where it isn't stable, the last carriers may be the band's own, which only so small a cell holds near the defect. The level (+1/0) lies inside r²SCAN's own valence band, and would leave the gap if it moved with that edge to HSE06's. The level (+1/0) lies so near the valence-band top that the charge +1 may not be stable. An electron that might trap itself beside it wasn't sought. Only the nearest neighbours are listed, so longer bonds may be left out."]}, "run_times": {"this_property": ["Our DFT code, r²SCAN single point, 2 runs (12 atoms): 22 s (5×5×5 k-mesh) and 29 s (36 k-points) on 4 vCPUs.", "Our DFT code, r²SCAN single point with band energies, 2 runs (12 atoms, 36 k-points): 11 s (bands at 83 k-points) and 11 s (bands at 19 k-points) on 16 vCPUs (AMD EPYC).", "Our DFT code, r²SCAN single point with band energies (12 atoms, 4×4×4 k-mesh, bands at 4 k-points): 25 s on 4 vCPUs (AMD EPYC).", "Our DFT code, HSE06 single point with band energies (12 atoms, 36 k-points, bands at 2 k-points): 2.5 min on 16 vCPUs (AMD EPYC).", "Our DFT code, r²SCAN DFPT Γ-point phonons, permittivity and Born charges with their ground state (12 atoms, 60 k-points, 5×5×5 k-mesh for the density and further k-points of its own for the field's response): 3.7 min on 16 vCPUs (AMD EPYC).", "pydefect, finite-size charge corrections, 25 runs: 1 to 3 s each on 4 vCPUs (AMD EPYC), summing to 54 s.", "Its runs, timed or not, include those on the perfect crystal, and any on an element, but not those behind its hull of competing phases."]}}